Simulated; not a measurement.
{"material": "amorphous Al₆₁Si₃₄B₅ oxynitride with 42% N", "family": "silicate glasses and oxynitrides", "design": {"base": "Al", "second": "Si", "second_percent": 34, "third": "B", "third_percent": 5, "fourth": null, "fourth_percent": 0, "nitrogen": 42}, "nominal_atomic_percent": {"Al": 25.63, "B": 2.1, "N": 24.35, "O": 33.63, "Si": 14.28}, "method": "One cell of this glass, which learned potentials quenched from the melt and DFT then relaxed. One cell's values scatter about the glass's. Springs kept the hot anions from pairing. So fast a quench leaves more disorder than a real glass has, and the composition may really crystallise or unmix. VASP then calculated the cells in r²SCAN+rVV10 at one k-point, without spin. A cell counts as relaxed if no force is over 0.15 eV/Å. A learned potential proposes how the ions follow a strain or a field, and directions in which it slides are pinned. That can leave one cell's modulus a fifth too high. The moduli are Voigt's averages, an upper bound. Neighbours are counted within 1.32 times the cation's usual distance to its three nearest anions, and their means are over the cations. The mean bond length averages each kind of bond's median. The formation energy is from the elements' crystals and molecules, whose runs had their own cutoff and k-meshes, with no correction. The electrons' responses are plain r²SCAN's. The spectrum is of independent electrons on a finer mesh, with the empty bands raised by HSE06's shift. Tauc's line is fitted where α is 30,000 to 200,000 per cm, and no gap is given where it ends well below the cells' lowest transitions. The index is at 633 nm, from ε∞ in a finite field, with that spectrum's dispersion.", "check_against_measurements": {"summary": "Against measurements on dense films and bulk glasses of oxides and oxynitrides, this method's mean error, and its root-mean-square error in a change, were: density 1% low and 5% (45 cases); Young's modulus 18% low and 21% (29 cases); index 1% high and 3% (34 cases); dielectric constant κ 3% low and 37% (76 cases); Tauc gap 13% low and 23% (31 cases, and 1 with no value). Over amorphous materials of all sorts, they were 1% high and 2% for 50 bond lengths, and 1% high and 13% for 53 coordination numbers. No formation energy or thermal conductivity was compared.", "properties": {"density": {"bar": "met", "least_change_taken_as_resolved": "12%"}, "Young's modulus": {"bar": "missed, with an error in a change of 21% (23% among films), against a bar of 11% and 64% for predicting no change", "least_change_taken_as_resolved": "26%"}, "refractive index": {"bar": "missed, with an error in a change of 4.1% among films, against a bar of 3.5% and 19% for predicting no change", "least_change_taken_as_resolved": "7%"}, "dielectric constant κ": {"bar": "missed, with an error in a change of 37% (45% among films), against a bar of 15% and 90% for predicting no change", "least_change_taken_as_resolved": "45%"}, "Tauc gap": {"bar": "missed, with an error in a change of 23%, against a bar of 9% and 39% for predicting no change", "least_change_taken_as_resolved": "26%"}, "mean bond length": {"bar": "missed, with an error in a change of 2.7% among films, against a bar of 2% and 22% for predicting no change", "least_change_taken_as_resolved": "4%"}, "mean coordination number": {"bar": "missed, with an error in a change of 13% (15% among films), against a bar of 10% and 69% for predicting no change", "least_change_taken_as_resolved": "17%"}}}, "atoms_in_the_cell": {"Al": 26, "B": 2, "N": 24, "O": 34, "Si": 14}, "density_g_per_cm3": 3.054, "youngs_modulus_gpa": 188.818, "mean_coordination": 4.238, "mean_bond_length_angstrom": 1.783, "formation_energy_ev_per_atom": -2.27, "bulk_modulus_gpa": 146.032, "shear_modulus_gpa": 73.498, "failures": [], "structure_from_the_learned_potential": {"cubic_cell_side_angstrom": 10.289, "positions_angstrom": {"Al": [[7.181, 4.628, 8.427], [8.66, 7.613, 7.035], [4.362, 5.849, 8.211], [0.169, 2.252, 8.112], [9.331, 8.171, 10.155], [5.75, 7.476, 5.897], [6.91, 9.479, 8.425], [4.307, 8.911, 8.073], [9.266, 3.975, 0.354], [2.675, 0.74, 7.225], [2.1, 4.084, 7.423], [8.387, 5.907, 4.478], [5.441, 9.322, 3.623], [9.274, 1.447, 0.544], [4.53, 2.463, 8.68], [3.637, 5.811, 5.055], [0.789, 6.286, 4.013], [6.69, 6.086, 0.278], [1.731, 9.355, 9.987], [7.439, 1.949, 9.077], [5.778, 1.112, 6.16], [9.425, 2.315, 3.515], [8.051, 10.278, 4.126], [3.78, 7.275, 0.498], [1.207, 6.661, 6.527], [4.655, 10.246, 0.435]], "B": [[3.133, 2.035, 0.885], [3.16, 4.363, 10.088]], "N": [[2.468, 4.49, 5.668], [5.188, 7.541, 4.12], [1.62, 4.925, 3.089], [1.689, 5.825, 8.039], [8.523, 1.825, 5.313], [4.11, 1.594, 10.25], [7.808, 4.15, 6.733], [3.635, 9.671, 3.842], [3.686, 4.169, 8.755], [8.914, 9.501, 5.726], [2.738, 5.744, 0.364], [2.659, 3.417, 0.783], [3.294, 9.031, 0.939], [0.339, 0.198, 0.456], [10.001, 5.83, 5.571], [2.156, 7.24, 4.979], [9.208, 2.567, 9.347], [1.757, 10.04, 5.867], [4.842, 4.982, 3.748], [7.249, 0.812, 7.568], [0.358, 5.1, 0.387], [4.4, 1.249, 7.247], [0.779, 7.789, 9.897], [7.39, 1.17, 0.437]], "O": [[5.548, 0.061, 2.031], [0.196, 8.087, 7.039], [7.253, 6.27, 2.943], [6.291, 10.245, 4.914], [7.915, 7.261, 0.741], [3.954, 8.649, 6.33], [1.369, 9.188, 2.727], [9.474, 2.817, 1.732], [0.701, 2.7, 4.237], [6.103, 8.432, 7.321], [7.575, 1.424, 3.094], [7.45, 8.83, 3.17], [9.704, 0.463, 3.202], [7.523, 6.94, 5.718], [5.941, 2.76, 5.073], [5.49, 9.492, 9.422], [5.295, 6.584, 1.375], [7.698, 4.676, 10.269], [4.713, 6.094, 6.494], [6.215, 3.124, 8.69], [10.038, 0.634, 7.402], [3.978, 7.393, 9.016], [9.483, 6.863, 3.291], [2.659, 1.16, 1.893], [2.681, 9.765, 8.535], [6.044, 5.904, 8.92], [1.898, 2.221, 7.88], [0.178, 3.772, 7.24], [8.41, 8.597, 8.674], [9.343, 8.7, 1.631], [3.407, 2.763, 3.901], [8.849, 5.996, 8.001], [8.203, 4.104, 4.11], [5.589, 2.721, 2.324]], "Si": [[9.36, 4.894, 6.848], [2.006, 3.626, 4.264], [7.568, 3.231, 5.342], [2.845, 8.885, 5.139], [4.914, 3.301, 3.696], [8.264, 7.632, 2.391], [6.534, 1.425, 1.877], [8.569, 0.697, 6.533], [5.585, 6.319, 3.081], [1.247, 6.2, 9.636], [0.252, 9.578, 6.35], [0.107, 9.878, 2.033], [1.69, 4.715, 1.429], [2.819, 9.888, 2.415]]}}, "structure_relaxed_by_dft": {"cubic_cell_side_angstrom": 10.277, "positions_angstrom": {"Al": [[7.204, 4.647, 8.411], [8.619, 7.619, 7.023], [4.384, 5.838, 8.192], [0.171, 2.25, 8.112], [9.308, 8.149, 10.143], [5.743, 7.476, 5.885], [6.902, 9.475, 8.432], [4.306, 8.886, 8.067], [9.25, 3.971, 0.372], [2.675, 0.742, 7.227], [2.101, 4.071, 7.416], [8.378, 5.9, 4.468], [5.442, 9.313, 3.622], [9.259, 1.438, 0.542], [4.535, 2.474, 8.667], [3.633, 5.804, 5.047], [0.786, 6.287, 4.007], [6.677, 6.071, 0.283], [1.726, 9.348, 9.978], [7.43, 1.958, 9.067], [5.761, 1.113, 6.151], [9.407, 2.303, 3.506], [8.039, 10.272, 4.125], [3.776, 7.268, 0.487], [1.195, 6.648, 6.528], [4.648, 10.238, 0.438]], "B": [[3.144, 2.035, 0.879], [3.161, 4.361, 10.071]], "N": [[2.476, 4.472, 5.663], [5.177, 7.533, 4.112], [1.63, 4.93, 3.093], [1.647, 5.793, 8.034], [8.507, 1.817, 5.298], [4.126, 1.602, 10.236], [7.797, 4.146, 6.709], [3.631, 9.661, 3.847], [3.683, 4.175, 8.739], [8.898, 9.49, 5.728], [2.727, 5.745, 0.364], [2.664, 3.417, 0.786], [3.29, 9.015, 0.94], [0.355, 0.207, 0.468], [9.99, 5.822, 5.557], [2.158, 7.228, 4.985], [9.193, 2.573, 9.341], [1.755, 10.019, 5.876], [4.834, 4.974, 3.741], [7.23, 0.818, 7.559], [0.345, 5.104, 0.404], [4.385, 1.28, 7.23], [0.774, 7.787, 9.886], [7.38, 1.159, 0.425]], "O": [[5.537, 0.059, 2.03], [0.181, 8.067, 7.033], [7.245, 6.262, 2.933], [6.284, 10.245, 4.907], [7.895, 7.254, 0.737], [3.969, 8.646, 6.325], [1.372, 9.144, 2.718], [9.467, 2.802, 1.732], [0.699, 2.694, 4.219], [6.121, 8.42, 7.312], [7.579, 1.423, 3.081], [7.427, 8.828, 3.168], [9.696, 0.446, 3.208], [7.513, 6.938, 5.699], [5.931, 2.757, 5.049], [5.472, 9.473, 9.41], [5.283, 6.575, 1.369], [7.683, 4.666, 10.276], [4.715, 6.089, 6.478], [6.22, 3.141, 8.674], [10.026, 0.629, 7.409], [3.968, 7.373, 8.994], [9.472, 6.864, 3.288], [2.67, 1.146, 1.884], [2.689, 9.752, 8.531], [6.046, 5.904, 8.912], [1.897, 2.218, 7.893], [0.168, 3.749, 7.212], [8.401, 8.593, 8.668], [9.327, 8.691, 1.623], [3.402, 2.752, 3.887], [8.811, 5.98, 7.991], [8.194, 4.1, 4.089], [5.594, 2.721, 2.313]], "Si": [[9.35, 4.884, 6.829], [2.007, 3.62, 4.258], [7.557, 3.231, 5.323], [2.842, 8.872, 5.141], [4.909, 3.297, 3.682], [8.247, 7.63, 2.388], [6.534, 1.42, 1.866], [8.555, 0.702, 6.532], [5.574, 6.31, 3.077], [1.232, 6.194, 9.625], [0.247, 9.561, 6.352], [0.116, 9.86, 2.034], [1.69, 4.711, 1.431], [2.822, 9.871, 2.419]]}}, "run_times": ["melt and quench on the learned potential PET-MAD-S 1.6 (with VASP's single points, to correct its pressure), 6 runs (100 atoms): 5,356 to 6,555 s each on 4 vCPUs (AMD EPYC).", "r²SCAN+rVV10 relaxation in VASP, 6 runs (100 atoms): 249 to 1,486 s each on 16 vCPUs (AMD EPYC, Intel Xeon).", "r²SCAN response to a field in VASP, 4 runs (100 atoms): 578 to 1,722 s each on 16 vCPUs (AMD EPYC).", "r²SCAN+rVV10 force constants in VASP, 4 runs (100 atoms): 365 to 600 s each on 16 vCPUs (AMD EPYC, Intel Xeon).", "r²SCAN+rVV10 elastic constants in VASP, 6 runs (100 atoms): 462 to 974 s each on 16 vCPUs (AMD EPYC, Intel Xeon).", "HSE06 levels in VASP, 4 runs (100 atoms): 71 to 133 s each on 16 vCPUs (AMD EPYC, Intel Xeon).", "r²SCAN optical spectrum in VASP, 4 runs (100 atoms): 363 to 452 s each on 16 vCPUs (AMD EPYC)."]}